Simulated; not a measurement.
{"formula": "CuSi2P3", "space_group": "Cc", "property": "orbital make-up of the electronic states", "method": {"name": "r²SCAN, with Löwdin's projections of the states", "program": "our DFT code", "known_error": "In our tests on 61 crystals, our DFT code and VASP agreed within 0.05 eV on a centre and 1 point on a share nine times in ten, but another choice of orbitals often changes a share by 10 to 60% of itself, and typically moves a centre by 0.1 eV, or by 0.3 for an early metal's d and 0.7 for a metal's p."}, "notes": ["Our DFT code projects the states on free atoms' orbitals, made orthogonal by Löwdin's method, and our own script averages over energy, so counts and shares are approximate.", "A shell's centre is the mean energy of the middle 80% of its filled states, over all its element's atoms, and its marks are the means around their 10% and 90% points. Its count includes its share of the bonds, so a formally empty shell has one too.", "Energies are from the valence-band top, and states are counted down to −12 eV, or −17 for Si 3p and P 3p. A shell may have gaps between its marks, so its centre is a mean and needn't be a level. Weight in a distant band can pull a mark far out, and the centre too.", "The shares of the highest filled and the lowest empty state are means over any states that are degenerate with them. Those within 0.3 eV can differ, since a flatter band nearby can outweigh that state.", "The rest of the states lies in shells that aren't named, such as most elements' outer s, or in no orbital, as between the atoms. At the lowest empty state it is so large that the named shells are a poor description. Most metals' empty p shells aren't projected on, so their neighbours' counts and shares take in part of that weight."], "values": {"filled_shells": {"Cu 3d": {"electrons_per_atom": 9.7, "centre_eV": -3.08, "lower_mark_eV": -4.4, "upper_mark_eV": -1.5}, "Si 3p": {"electrons_per_atom": 2.4, "centre_eV": null, "lower_mark_eV": null, "upper_mark_eV": -2.6}, "P 3p": {"electrons_per_atom": 3.8, "centre_eV": -4.34, "lower_mark_eV": -8.0, "upper_mark_eV": -1.2}}, "shares_within_0.3_eV_of_the_valence_band_top_percent": {"P 3p": 62, "Cu 3d": 23, "Si 3p": 4, "the rest": 11}, "shares_within_0.3_eV_of_the_conduction_band_bottom_percent": {"Si 3p": 42, "P 3p": 16, "Cu 3d": 3, "the rest": 39}, "shares_of_the_highest_filled_state_percent": {"P 3p": 66, "Cu 3d": 23, "Si 3p": 2, "the rest": 9}, "shares_of_the_lowest_empty_state_percent": {"Si 3p": 49, "P 3p": 7, "Cu 3d": 4, "the rest": 40}}, "structure": {"cell": {"a": 6.383, "b": 11.104, "c": 6.389, "beta": 109.06}, "sites": [["Cu", "4a", 0, 0.0859, 0], ["Si", "4a", 0.0054, 0.249, 0.4969], ["Si", "4a", 0.4834, 0.0824, 0.4958], ["P", "4a", 0.1176, 0.0832, 0.3728], ["P", "4a", 0.1245, 0.2527, 0.8769], ["P", "4a", 0.1267, 0.4183, 0.3739]], "relaxed_in": "r²SCAN", "starting_structure": "a calculated one from the Alexandria database"}, "ground_state": {"method": "r²SCAN", "program": "our DFT code", "energy_above_hull_meV_per_atom": 0, "magnetic_order": "none"}, "notes_on_the_results": {"notes": ["Part of Si 3p lies far down, among the s bands, which pull its lower mark down to −12.3 eV, and can pull its centre too, which comes out at −6.12 eV, so neither is given as a value.", "The remaining notes are on the crystal's structure and ground state.", "At its size, the gap in r²SCAN is typically 20 to 40% too narrow, by our tests, and can be under half the real one."]}, "run_times": {"this_property": ["Our DFT code, r²SCAN single point with density of states (12 atoms, 180 k-points, 1,089-point k-mesh for the density of states): 41 s on 16 vCPUs (AMD EPYC)."]}}